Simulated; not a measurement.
{"formula": "Ni3Rh2Ir2", "space_group": "C2/m", "property": "plasma frequency and Fermi velocity", "method": {"name": "r²SCAN", "program": "The DFT code and BoltzTraP2 26.3.1", "known_error": "In our tests on 28 metals, its plasma frequencies missed the measured ones by 13% in the median and were mostly too high, most of all in the magnets Fe and FeSn, at 1.7 and 2.6 times the measured."}, "notes": ["BoltzTraP2 interpolated the bands from 13208 irreducible k-points. The sums over the Fermi surface are at 300 K, without spin–orbit coupling. The plasma frequency is Drude's, unscreened. All electrons are taken to have one mean free path λ, which isn't calculated. Correlations that make electrons heavier are left out.", "These are the figures of the magnetic order that is given, and can change much with that order.", "The remaining notes are on the crystal's structure and ground state.", "r²SCAN can give a metal moments that are too large, or that the real one lacks, and can choose the wrong order."], "structure": {"cell": {"a": 8.321, "b": 3.66, "c": 5.845, "beta": 97.16}, "sites": [["Ni", "2a", 0, 0, 0], ["Ni", "4i", 0.1444, 0, 0.431], ["Rh", "4i", 0.4305, 0, 0.2855], ["Ir", "4i", 0.2845, 0, 0.8495]], "relaxed_in": "r²SCAN", "starting_structure": "a calculated one from the Alexandria database"}, "values": {"plasma_frequency_eV": 4.29, "rms_fermi_velocity_1e5_m_per_s": 2.86, "resistivity_times_mean_free_path_1e-16_ohm_m2": 8.76, "lowest_plasma_frequency_eV": 3.8, "highest_plasma_frequency_eV": 4.54, "resistivity_times_mean_free_path_along_best_axis_1e-16_ohm_m2": 7.88, "resistivity_times_mean_free_path_along_worst_axis_1e-16_ohm_m2": 10.2, "spin_polarisation_of_current_percent": -28}, "ground_state": {"method": "r²SCAN", "program": "dft", "energy_above_hull_meV_per_atom": 36, "magnetic_order": "ferromagnetic"}, "notes_on_the_results": {"notes": ["The plasma frequency is 4.54 eV along b, 4.49 at 9° from c and 3.80 at 9° from the normal to the bc plane, with a root mean square of 4.29.", "The resistivity times λ is 7.88 × 10⁻¹⁶ Ω m² along b, 8.54 at 10° from c and 10.2 at 10° from the normal to the bc plane, with a harmonic mean of 8.76.", "The mean plasma frequency is 2.58 eV for the majority spin and 3.43 eV for the minority spin, which add in squares. In these sums the two spins have 0.51 and 0.57 states per eV and atom, with root-mean-square velocities of 2.50 and 3.16 × 10⁵ m/s. With one relaxation time, the current's spin polarisation is 28%, in favour of the minority spin."]}, "run_times": {"this_property": ["r²SCAN single point with band energies, 41 runs (7 atoms, 1,296 k-points, spin-polarised): from 26 s to 42 s (both of those: bands at 574 k-points) on 16 vCPUs (AMD EPYC), summing to 22 min.", "BoltzTraP2, band interpolation and Boltzmann transport, 3 runs (7 atoms): from 6 s (15 bands, 224 irreducible k-points) to 18 s (17 bands, 1,691 irreducible k-points) on 4 vCPUs (AMD EPYC), summing to 32 s.", "BoltzTraP2, band interpolation and Boltzmann transport, 2 runs (7 atoms, 18 bands): 56 s (4,531 irreducible k-points) and 11 min (13,208 irreducible k-points) on 32 vCPUs.", "Together these used 12 vCPU-hours."]}}